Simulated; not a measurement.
{"series": "on β-Si₃N₄(0001) with 6.0 NH₂ and 6.0 NH per nm²: M(OEt)₄ binds at N–H and loses OEt as EtOH", "what_changes": "the central atom M", "about": "These values are gathered from the members' own records, and the series may have further members that aren't given here. A pair of members is compared in the methods that have both. The methods disagree on it if two put it in opposite orders, each by more than any stated margin, and it's otherwise too close to tell if one is within that margin. Signs are counted likewise. A percentage is null where the mean size is within the margin. Agreement between methods doesn't show that they're right.", "quantities": [{"quantity": "the barrier from the lowest earlier minimum on the surface to the saddle, in eV", "methods_and_checks": ["Plane-wave PAW DFT on slabs in VASP 6.6.1, with no zero-point terms. A learned potential proposed the structures, r²SCAN+rVV10 converged them, and any other method is a single point on those. This sort of step missed our check against measurements. Against 4 measured apparent activation energies, of silanes with silica's OH and of water with Al–CH₃, with zero-point terms added, r²SCAN+rVV10 was off by 0.27 eV on average (31% of their mean size), and too low in 2. On the same structures the error was 0.26 eV (30%) in HSE06-D3(BJ), 0.28 eV (33%) in rev-vdW-DF2, 0.48 eV (56%) in RPBE. Of 5 differences over 0.3 eV between those cases, r²SCAN+rVV10 had the right sign in 3, and was off by 0.45 eV (55%) on average. One reference was measured in supercritical CO₂, and one is our slope through two measured rates. No barrier of a metal precursor, or on a nitride, was checked. As a rough test of energies, one molecule's ligand exchanges in r²SCAN+rVV10 released this share of a whole cycle's measured heat, which includes the film's condensation: 72% for Al₂O₃. These checks, and any counts of repeated searches, are from calculations in our DFT code, another code. On our DFT code's structures for 81 cases, VASP's barriers and energies differed from that code's by a mean 0.016 eV in r²SCAN+rVV10 (1.4% of their mean size), by 0.009 eV or less in HSE06-D3(BJ) and RPBE (under 1%), and by 0.031 eV in rev-vdW-DF2 (3%). In the 38 quickest of 64 cases that were repeated whole, r²SCAN+rVV10's values differed by a median 0.013 eV (1%). But three of those searches ended with another path or site, and had values up to fourfold, or 1.5 eV, apart. RPBE has no dispersion term, so can put a state that dispersion binds, as it does a large adsorbed molecule, far too high. The methods' agreement is therefore also counted without it. A value “on a cluster” is a hybrid's on the slab, corrected to the named method on a cluster that is cut from it, and so isn't independent of that hybrid's."], "members": [{"member": "Ge", "r²SCAN+rVV10": 0.6, "HSE06-D3(BJ)": 0.58, "rev-vdW-DF2": 0.52, "RPBE": 0.36, "ωB97M-V on a cluster": 0.69}, {"member": "Ti (monomer)", "r²SCAN+rVV10": 0.67, "HSE06-D3(BJ)": 0.7, "rev-vdW-DF2": 0.63, "RPBE": 0.84, "ωB97M-V on a cluster": 0.79}], "agreement": {"margin": 0.03, "all methods but RPBE and ωB97M-V on a cluster": {"on_each_member's_sign": {"agree": 2, "disagree": 0}, "on_each_pair's_order": {"agree": 1, "disagree": 0}}, "all methods": {"on_each_member's_sign": {"agree": 2, "disagree": 0}, "on_each_pair's_order": {"agree": 1, "disagree": 0}}, "HSE06-D3(BJ) against r²SCAN+rVV10": {"on_each_member's_sign": {"agree": 2, "disagree": 0}, "on_each_pair's_order": {"agree": 1, "disagree": 0}, "mean_difference": 0.005, "mean_absolute_difference_as_percent_of_the_mean_size": 3.9, "mean_absolute_difference_in_changes_between_members_as_percent_of_their_mean_size": 71.4}, "rev-vdW-DF2 against r²SCAN+rVV10": {"on_each_member's_sign": {"agree": 2, "disagree": 0}, "on_each_pair's_order": {"agree": 1, "disagree": 0}, "mean_difference": -0.06, "mean_absolute_difference_as_percent_of_the_mean_size": 9.4, "mean_absolute_difference_in_changes_between_members_as_percent_of_their_mean_size": 57.1}, "RPBE against r²SCAN+rVV10": {"on_each_member's_sign": {"agree": 2, "disagree": 0}, "on_each_pair's_order": {"agree": 1, "disagree": 0}, "mean_difference": -0.035, "mean_absolute_difference_as_percent_of_the_mean_size": 32.3, "mean_absolute_difference_in_changes_between_members_as_percent_of_their_mean_size": 585.7}, "ωB97M-V on a cluster against r²SCAN+rVV10": {"on_each_member's_sign": {"agree": 2, "disagree": 0}, "on_each_pair's_order": {"agree": 1, "disagree": 0}, "mean_difference": 0.105, "mean_absolute_difference_as_percent_of_the_mean_size": 16.5, "mean_absolute_difference_in_changes_between_members_as_percent_of_their_mean_size": 42.9}}}, {"quantity": "the largest rise on the whole way from the reactants to the products, any desorption included, in eV", "methods_and_checks": ["Plane-wave PAW DFT on slabs in VASP 6.6.1, with no zero-point terms. A learned potential proposed the structures, r²SCAN+rVV10 converged them, and any other method is a single point on those. This sort of step missed our check against measurements. Against 4 measured apparent activation energies, of silanes with silica's OH and of water with Al–CH₃, with zero-point terms added, r²SCAN+rVV10 was off by 0.27 eV on average (31% of their mean size), and too low in 2. On the same structures the error was 0.26 eV (30%) in HSE06-D3(BJ), 0.28 eV (33%) in rev-vdW-DF2, 0.48 eV (56%) in RPBE. Of 5 differences over 0.3 eV between those cases, r²SCAN+rVV10 had the right sign in 3, and was off by 0.45 eV (55%) on average. One reference was measured in supercritical CO₂, and one is our slope through two measured rates. No barrier of a metal precursor, or on a nitride, was checked. As a rough test of energies, one molecule's ligand exchanges in r²SCAN+rVV10 released this share of a whole cycle's measured heat, which includes the film's condensation: 72% for Al₂O₃. These checks, and any counts of repeated searches, are from calculations in our DFT code, another code. On our DFT code's structures for 81 cases, VASP's barriers and energies differed from that code's by a mean 0.016 eV in r²SCAN+rVV10 (1.4% of their mean size), by 0.009 eV or less in HSE06-D3(BJ) and RPBE (under 1%), and by 0.031 eV in rev-vdW-DF2 (3%). In the 38 quickest of 64 cases that were repeated whole, r²SCAN+rVV10's values differed by a median 0.013 eV (1%). But three of those searches ended with another path or site, and had values up to fourfold, or 1.5 eV, apart. RPBE has no dispersion term, so can put a state that dispersion binds, as it does a large adsorbed molecule, far too high. The methods' agreement is therefore also counted without it. A value “on a cluster” is a hybrid's on the slab, corrected to the named method on a cluster that is cut from it, and so isn't independent of that hybrid's."], "members": [{"member": "Ge", "r²SCAN+rVV10": 0.6, "HSE06-D3(BJ)": 0.58, "rev-vdW-DF2": 0.52, "RPBE": 1.5, "ωB97M-V on a cluster": 0.69}, {"member": "Ti (monomer)", "r²SCAN+rVV10": 1.2, "HSE06-D3(BJ)": 1.02, "rev-vdW-DF2": 1.04, "RPBE": 1.45, "ωB97M-V on a cluster": 1.08}], "agreement": {"margin": 0.03, "all methods but RPBE and ωB97M-V on a cluster": {"on_each_member's_sign": {"agree": 2, "disagree": 0}, "on_each_pair's_order": {"agree": 1, "disagree": 0}}, "all methods": {"on_each_member's_sign": {"agree": 2, "disagree": 0}, "on_each_pair's_order": {"agree": 0, "disagree": 1}}, "HSE06-D3(BJ) against r²SCAN+rVV10": {"on_each_member's_sign": {"agree": 2, "disagree": 0}, "on_each_pair's_order": {"agree": 1, "disagree": 0}, "mean_difference": -0.1, "mean_absolute_difference_as_percent_of_the_mean_size": 11.1, "mean_absolute_difference_in_changes_between_members_as_percent_of_their_mean_size": 26.7}, "rev-vdW-DF2 against r²SCAN+rVV10": {"on_each_member's_sign": {"agree": 2, "disagree": 0}, "on_each_pair's_order": {"agree": 1, "disagree": 0}, "mean_difference": -0.12, "mean_absolute_difference_as_percent_of_the_mean_size": 13.3, "mean_absolute_difference_in_changes_between_members_as_percent_of_their_mean_size": 13.3}, "RPBE against r²SCAN+rVV10": {"on_each_member's_sign": {"agree": 2, "disagree": 0}, "on_each_pair's_order": {"agree": 0, "disagree": 1}, "mean_difference": 0.575, "mean_absolute_difference_as_percent_of_the_mean_size": 63.9, "mean_absolute_difference_in_changes_between_members_as_percent_of_their_mean_size": 108.3}, "ωB97M-V on a cluster against r²SCAN+rVV10": {"on_each_member's_sign": {"agree": 2, "disagree": 0}, "on_each_pair's_order": {"agree": 1, "disagree": 0}, "mean_difference": -0.015, "mean_absolute_difference_as_percent_of_the_mean_size": 11.7, "mean_absolute_difference_in_changes_between_members_as_percent_of_their_mean_size": 35.0}}}, {"quantity": "the saddle's energy from the gas, in eV", "methods_and_checks": ["Plane-wave PAW DFT on slabs in VASP 6.6.1, with no zero-point terms. A learned potential proposed the structures, r²SCAN+rVV10 converged them, and any other method is a single point on those. This sort of step missed our check against measurements. Against 4 measured apparent activation energies, of silanes with silica's OH and of water with Al–CH₃, with zero-point terms added, r²SCAN+rVV10 was off by 0.27 eV on average (31% of their mean size), and too low in 2. On the same structures the error was 0.26 eV (30%) in HSE06-D3(BJ), 0.28 eV (33%) in rev-vdW-DF2, 0.48 eV (56%) in RPBE. Of 5 differences over 0.3 eV between those cases, r²SCAN+rVV10 had the right sign in 3, and was off by 0.45 eV (55%) on average. One reference was measured in supercritical CO₂, and one is our slope through two measured rates. No barrier of a metal precursor, or on a nitride, was checked. As a rough test of energies, one molecule's ligand exchanges in r²SCAN+rVV10 released this share of a whole cycle's measured heat, which includes the film's condensation: 72% for Al₂O₃. These checks, and any counts of repeated searches, are from calculations in our DFT code, another code. On our DFT code's structures for 81 cases, VASP's barriers and energies differed from that code's by a mean 0.016 eV in r²SCAN+rVV10 (1.4% of their mean size), by 0.009 eV or less in HSE06-D3(BJ) and RPBE (under 1%), and by 0.031 eV in rev-vdW-DF2 (3%). In the 38 quickest of 64 cases that were repeated whole, r²SCAN+rVV10's values differed by a median 0.013 eV (1%). But three of those searches ended with another path or site, and had values up to fourfold, or 1.5 eV, apart. RPBE has no dispersion term, so can put a state that dispersion binds, as it does a large adsorbed molecule, far too high. The methods' agreement is therefore also counted without it. A value “on a cluster” is a hybrid's on the slab, corrected to the named method on a cluster that is cut from it, and so isn't independent of that hybrid's."], "members": [{"member": "Ge", "r²SCAN+rVV10": -0.39, "HSE06-D3(BJ)": -0.31, "rev-vdW-DF2": -0.27, "RPBE": 1.5, "ωB97M-V on a cluster": -0.21}, {"member": "Ti (monomer)", "r²SCAN+rVV10": -0.45, "HSE06-D3(BJ)": -0.43, "rev-vdW-DF2": -0.26, "RPBE": 1.45, "ωB97M-V on a cluster": -0.37}], "agreement": {"margin": 0.03, "all methods but RPBE and ωB97M-V on a cluster": {"on_each_member's_sign": {"agree": 2, "disagree": 0}, "on_each_pair's_order": {"agree": 0, "disagree": 0, "too_close_to_tell": 1}}, "all methods": {"on_each_member's_sign": {"agree": 0, "disagree": 2}, "on_each_pair's_order": {"agree": 0, "disagree": 0, "too_close_to_tell": 1}}, "HSE06-D3(BJ) against r²SCAN+rVV10": {"on_each_member's_sign": {"agree": 2, "disagree": 0}, "on_each_pair's_order": {"agree": 1, "disagree": 0}, "mean_difference": 0.05, "mean_absolute_difference_as_percent_of_the_mean_size": 11.9, "mean_absolute_difference_in_changes_between_members_as_percent_of_their_mean_size": 100.0}, "rev-vdW-DF2 against r²SCAN+rVV10": {"on_each_member's_sign": {"agree": 2, "disagree": 0}, "on_each_pair's_order": {"agree": 0, "disagree": 0, "too_close_to_tell": 1}, "mean_difference": 0.155, "mean_absolute_difference_as_percent_of_the_mean_size": 36.9, "mean_absolute_difference_in_changes_between_members_as_percent_of_their_mean_size": 116.7}, "RPBE against r²SCAN+rVV10": {"on_each_member's_sign": {"agree": 0, "disagree": 2}, "on_each_pair's_order": {"agree": 1, "disagree": 0}, "mean_difference": 1.9, "mean_absolute_difference_as_percent_of_the_mean_size": 451.2, "mean_absolute_difference_in_changes_between_members_as_percent_of_their_mean_size": 16.7}, "ωB97M-V on a cluster against r²SCAN+rVV10": {"on_each_member's_sign": {"agree": 2, "disagree": 0}, "on_each_pair's_order": {"agree": 1, "disagree": 0}, "mean_difference": 0.13, "mean_absolute_difference_as_percent_of_the_mean_size": 31.0, "mean_absolute_difference_in_changes_between_members_as_percent_of_their_mean_size": 166.7}}}, {"quantity": "the adsorption energy, in eV", "methods_and_checks": ["Plane-wave PAW DFT on slabs in VASP 6.6.1, with no zero-point terms. A learned potential proposed the structures, r²SCAN+rVV10 converged them, and any other method is a single point on those. This sort of step missed our check against measurements. Against 4 measured apparent activation energies, of silanes with silica's OH and of water with Al–CH₃, with zero-point terms added, r²SCAN+rVV10 was off by 0.27 eV on average (31% of their mean size), and too low in 2. On the same structures the error was 0.26 eV (30%) in HSE06-D3(BJ), 0.28 eV (33%) in rev-vdW-DF2, 0.48 eV (56%) in RPBE. Of 5 differences over 0.3 eV between those cases, r²SCAN+rVV10 had the right sign in 3, and was off by 0.45 eV (55%) on average. One reference was measured in supercritical CO₂, and one is our slope through two measured rates. No barrier of a metal precursor, or on a nitride, was checked. As a rough test of energies, one molecule's ligand exchanges in r²SCAN+rVV10 released this share of a whole cycle's measured heat, which includes the film's condensation: 72% for Al₂O₃. These checks, and any counts of repeated searches, are from calculations in our DFT code, another code. On our DFT code's structures for 81 cases, VASP's barriers and energies differed from that code's by a mean 0.016 eV in r²SCAN+rVV10 (1.4% of their mean size), by 0.009 eV or less in HSE06-D3(BJ) and RPBE (under 1%), and by 0.031 eV in rev-vdW-DF2 (3%). In the 38 quickest of 64 cases that were repeated whole, r²SCAN+rVV10's values differed by a median 0.013 eV (1%). But three of those searches ended with another path or site, and had values up to fourfold, or 1.5 eV, apart. RPBE has no dispersion term, so can put a state that dispersion binds, as it does a large adsorbed molecule, far too high. The methods' agreement is therefore also counted without it. A value “on a cluster” is a hybrid's on the slab, corrected to the named method on a cluster that is cut from it, and so isn't independent of that hybrid's."], "members": [{"member": "Ge", "r²SCAN+rVV10": -1.0, "HSE06-D3(BJ)": -0.89, "rev-vdW-DF2": -0.79, "RPBE": 1.14, "ωB97M-V on a cluster": -0.9}, {"member": "Ti (monomer)", "r²SCAN+rVV10": -1.12, "HSE06-D3(BJ)": -1.12, "rev-vdW-DF2": -0.89, "RPBE": 0.6, "ωB97M-V on a cluster": -1.16}], "agreement": {"margin": 0.03, "all methods but RPBE and ωB97M-V on a cluster": {"on_each_member's_sign": {"agree": 2, "disagree": 0}, "on_each_pair's_order": {"agree": 1, "disagree": 0}}, "all methods": {"on_each_member's_sign": {"agree": 0, "disagree": 2}, "on_each_pair's_order": {"agree": 1, "disagree": 0}}, "HSE06-D3(BJ) against r²SCAN+rVV10": {"on_each_member's_sign": {"agree": 2, "disagree": 0}, "on_each_pair's_order": {"agree": 1, "disagree": 0}, "mean_difference": 0.055, "mean_absolute_difference_as_percent_of_the_mean_size": 5.2, "mean_absolute_difference_in_changes_between_members_as_percent_of_their_mean_size": 91.7}, "rev-vdW-DF2 against r²SCAN+rVV10": {"on_each_member's_sign": {"agree": 2, "disagree": 0}, "on_each_pair's_order": {"agree": 1, "disagree": 0}, "mean_difference": 0.22, "mean_absolute_difference_as_percent_of_the_mean_size": 20.8, "mean_absolute_difference_in_changes_between_members_as_percent_of_their_mean_size": 16.7}, "RPBE against r²SCAN+rVV10": {"on_each_member's_sign": {"agree": 0, "disagree": 2}, "on_each_pair's_order": {"agree": 1, "disagree": 0}, "mean_difference": 1.93, "mean_absolute_difference_as_percent_of_the_mean_size": 182.1, "mean_absolute_difference_in_changes_between_members_as_percent_of_their_mean_size": 350.0}, "ωB97M-V on a cluster against r²SCAN+rVV10": {"on_each_member's_sign": {"agree": 2, "disagree": 0}, "on_each_pair's_order": {"agree": 1, "disagree": 0}, "mean_difference": 0.03, "mean_absolute_difference_as_percent_of_the_mean_size": 6.6, "mean_absolute_difference_in_changes_between_members_as_percent_of_their_mean_size": 116.7}}}, {"quantity": "the reaction energy, in eV", "methods_and_checks": ["Plane-wave PAW DFT on slabs in VASP 6.6.1, with no zero-point terms. A learned potential proposed the structures, r²SCAN+rVV10 converged them, and any other method is a single point on those. This sort of step missed our check against measurements. Against 4 measured apparent activation energies, of silanes with silica's OH and of water with Al–CH₃, with zero-point terms added, r²SCAN+rVV10 was off by 0.27 eV on average (31% of their mean size), and too low in 2. On the same structures the error was 0.26 eV (30%) in HSE06-D3(BJ), 0.28 eV (33%) in rev-vdW-DF2, 0.48 eV (56%) in RPBE. Of 5 differences over 0.3 eV between those cases, r²SCAN+rVV10 had the right sign in 3, and was off by 0.45 eV (55%) on average. One reference was measured in supercritical CO₂, and one is our slope through two measured rates. No barrier of a metal precursor, or on a nitride, was checked. As a rough test of energies, one molecule's ligand exchanges in r²SCAN+rVV10 released this share of a whole cycle's measured heat, which includes the film's condensation: 72% for Al₂O₃. These checks, and any counts of repeated searches, are from calculations in our DFT code, another code. On our DFT code's structures for 81 cases, VASP's barriers and energies differed from that code's by a mean 0.016 eV in r²SCAN+rVV10 (1.4% of their mean size), by 0.009 eV or less in HSE06-D3(BJ) and RPBE (under 1%), and by 0.031 eV in rev-vdW-DF2 (3%). In the 38 quickest of 64 cases that were repeated whole, r²SCAN+rVV10's values differed by a median 0.013 eV (1%). But three of those searches ended with another path or site, and had values up to fourfold, or 1.5 eV, apart. RPBE has no dispersion term, so can put a state that dispersion binds, as it does a large adsorbed molecule, far too high. The methods' agreement is therefore also counted without it. A value “on a cluster” is a hybrid's on the slab, corrected to the named method on a cluster that is cut from it, and so isn't independent of that hybrid's."], "members": [{"member": "Ge", "r²SCAN+rVV10": -0.53, "HSE06-D3(BJ)": -0.7, "rev-vdW-DF2": -0.48, "RPBE": 0.31}, {"member": "Ti (monomer)", "note": "In RPBE another of its products lies lower.", "r²SCAN+rVV10": -0.03, "HSE06-D3(BJ)": -0.23, "rev-vdW-DF2": 0.06, "RPBE": 0.95}], "agreement": {"margin": 0.03, "all methods but RPBE": {"on_each_member's_sign": {"agree": 1, "disagree": 1}, "on_each_pair's_order": {"agree": 1, "disagree": 0}}, "all methods": {"on_each_member's_sign": {"agree": 0, "disagree": 2}, "on_each_pair's_order": {"agree": 1, "disagree": 0}}, "HSE06-D3(BJ) against r²SCAN+rVV10": {"on_each_member's_sign": {"agree": 1, "disagree": 0, "too_close_to_tell": 1}, "on_each_pair's_order": {"agree": 1, "disagree": 0}, "mean_difference": -0.185, "mean_absolute_difference_as_percent_of_the_mean_size": 66.1, "mean_absolute_difference_in_changes_between_members_as_percent_of_their_mean_size": 6.0}, "rev-vdW-DF2 against r²SCAN+rVV10": {"on_each_member's_sign": {"agree": 1, "disagree": 0, "too_close_to_tell": 1}, "on_each_pair's_order": {"agree": 1, "disagree": 0}, "mean_difference": 0.07, "mean_absolute_difference_as_percent_of_the_mean_size": 25.0, "mean_absolute_difference_in_changes_between_members_as_percent_of_their_mean_size": 8.0}, "RPBE against r²SCAN+rVV10": {"on_each_member's_sign": {"agree": 0, "disagree": 1, "too_close_to_tell": 1}, "on_each_pair's_order": {"agree": 1, "disagree": 0}, "mean_difference": 0.91, "mean_absolute_difference_as_percent_of_the_mean_size": 325.0, "mean_absolute_difference_in_changes_between_members_as_percent_of_their_mean_size": 28.0}}}]}